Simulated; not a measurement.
{"material": "amorphous SiO₂/largely crystalline HfO₂ with an oxide layer of 50% C and 50% Dy", "family": "dipole layers between amorphous silica and largely crystalline hafnia", "design": {"dopant": "Dy", "codopant": "C", "share": 50}, "added_cations_1e14_per_cm2": {"C": 3.63, "Dy": 3.63}, "method": "Learned potentials made this structure. NEP89 quenched the two films, and PET-MAD relaxed them, and then, with every mass set to 25 u, melted the middle of the stack at 5000 K, held it at 3200 K for 4.5 ps, cooled it to 1400 K in 9 ps and then to 100 K, and relaxed it. r²SCAN in our DFT code at 500 eV (PAW, Γ point, dipole correction) then relaxed it for up to 12 steps, towards 0.12 eV/Å. Atoms tagged 0 stayed where the potentials put them, and those tagged 2 moved as one body. The undoped stacks' and crystalline oxides' values were calculated beforehand in our DFT code, with the same PAW files. A threshold shift is the vacuum step of a blank, which is the same stack with a layer of HfO₂, less this stack's. The learned potential is poor for open 4f shells, so it melted Y in place of Dy, and only the DFT relaxation tells the two apart. There Dy is trivalent, with its 4f electrons held in the core, so their levels are left out of the gap. In trials with C alone, no chain of bonds joined the silica to the hafnia in 12 of 16 cells. The shift of such a cell is that of two separate faces with the oxide between them, and not of a bonded gate stack. About half of the carbon was free CO₂.", "check_against_measurements": "This method missed its check: for six elements, differences between mean shifts were 0.32 V off, where 0.25 was allowed and predicting no change gives 0.44. That supports a large change's direction, and not its size. The other quantities are unchecked. No measured shift was compared for C. Measured with Dy alone, in other stacks: about −0.25 V from a 1 nm cap, of which an unknown share reached the interface (Van Elshocht et al., Journal of Vacuum Science and Technology B 27, 209, 2009).", "limits": "There is no silicon channel, gate metal or fixed charge, and the layer was put at the interface by hand. The potentials have no explicit long-range electrostatics. PET-MAD's energies favour large dipoles more than r²SCAN's do, so it probably exaggerates differences between layers. The slab's free faces can set its gap. The melt's height is fixed by an assumed volume for each oxide, which the added thickness mostly repeats.", "note": "This is one small glass. Its step scatters from glass to glass by 0.6 to 1.2 V, depending on the layer, so only the mean of many is a prediction. A state's shares are as our DFT code divides it among the atoms, and another division would give other shares.", "caution": "Some of these results are doubtful; see the notes after them.", "zero_of_the_shifts": "The blank only adds HfO₂ to HfO₂, which should shift nothing, yet its vacuum step lies 0.26 ± 0.05 V from that of the stack with no layer, for an unknown cause. So the zero of these shifts is unsure by about that much, and those from the blank were mostly more negative than the measured ones.", "threshold_shift_of_all_cells_V": {"mean": -0.302, "standard_error": 0.087, "cells": 124, "mean_from_the_stack_with_no_layer": -0.033}, "r2SCAN": {"vacuum_step_hafnia_less_silica_eV": -1.137, "slab_gap_eV": 4.537, "highest_filled_state_shares": {"Si": 0.0, "O": 0.94, "Hf": 0.04, "Dy": 0.02, "C": 0.0}, "lowest_empty_state_shares": {"Si": 0.0, "O": 0.4, "Hf": 0.6, "Dy": 0.0, "C": 0.0}, "threshold_shift_V": -0.464, "largest_force_left_eV_per_angstrom": 0.253, "dopants": {"C": {"effective_coordination_number": 2.68, "oxygen_bond_angstrom": 1.251, "share_of_its_oxygens_on_Si": 0.09, "share_of_its_oxygens_on_Hf": 0.45}, "Dy": {"effective_coordination_number": 5.95, "oxygen_bond_angstrom": 2.277, "share_of_its_oxygens_on_Si": 0.1, "share_of_its_oxygens_on_Hf": 0.67}}, "Si_O_Si_bridges": 47, "oxygens_on_one_Si": 2, "O_O_bonds": 0}, "structure_from_the_learned_potentials": {"cell_angstrom": [10.5, 10.5, 30.0], "elements": "Si Si Si Si O Si O O O O O O O O Si O Si O O O O Si Si O Si O Si Si O Si O Si O O Si O O Si Si O Si O O O Si O Si O O O O O O O O Si O O O Si O O O O O O Si O O O Si O O O O Hf Hf Hf O O Hf O Hf O Hf O O Hf O O Hf Hf O O Hf Hf O O Hf Hf O O O O Hf O O Hf O Hf O O Hf O O O O O O O Hf O O O O Hf Hf O O O O O Hf Hf O O O O O O O O Hf Hf Dy O O C O O Dy O O Dy O Dy C C O O O O C O O O", "tags": "1011010101001010100110011001000000101001000111001101111100101101010111101222222221111221111221211111112211122121212122121112112122111222121222221111111111111111111111", "positions_angstrom": [[5.371, 10.174, 11.793], [0.029, 0.477, 6.329], [5.514, 2.637, 12.026], [1.469, 0.999, 10.019], [0.359, 4.674, 5.69], [8.34, 2.77, 11.508], [9.82, 3.483, 7.712], [8.503, 1.173, 11.757], [0.684, 6.24, 7.899], [6.858, 9.555, 11.952], [0.181, 1.954, 5.677], [3.672, 9.9, 7.981], [10.395, 7.45, 10.218], [10.15, 7.222, 5.701], [4.628, 3.93, 9.59], [7.643, 7.976, 5.778], [10.345, 6.11, 9.29], [6.54, 6.491, 7.577], [8.519, 3.264, 5.409], [5.063, 10.316, 10.196], [1.456, 8.587, 12.21], [5.299, 6.483, 8.588], [2.772, 0.63, 7.38], [4.292, 3.429, 12.747], [8.311, 10.083, 11.425], [7.267, 3.893, 7.631], [9.726, 9.904, 8.85], [3.195, 4.434, 12.082], [4.418, 3.445, 8.08], [9.18, 8.419, 6.205], [9.658, 9.838, 5.529], [4.358, 3.107, 6.51], [4.987, 6.878, 5.498], [2.139, 1.494, 8.608], [0.508, 3.744, 11.268], [1.559, 10.446, 6.537], [7.873, 1.162, 17.06], [0.732, 6.16, 6.269], [6.57, 6.749, 5.988], [5.285, 7.982, 9.156], [3.713, 6.039, 6.161], [9.44, 8.628, 7.824], [3.912, 6.239, 7.765], [6.996, 3.238, 12.311], [4.268, 9.211, 9.31], [3.565, 5.889, 12.726], [8.556, 4.02, 8.586], [9.779, 0.637, 7.773], [5.416, 1.117, 12.514], [10.244, 6.673, 12.741], [2.232, 6.563, 5.768], [0.722, 2.295, 10.593], [5.504, 5.301, 9.659], [9.436, 9.14, 12.071], [8.288, 3.126, 9.914], [10.497, 7.922, 11.816], [7.074, 5.351, 5.338], [8.817, 5.601, 8.909], [9.597, 3.644, 12.06], [9.993, 3.36, 6.1], [0.508, 4.896, 10.156], [2.427, 0.442, 11.21], [3.708, 4.437, 5.813], [0.553, 10.172, 9.732], [3.584, 1.677, 6.421], [1.638, 4.073, 12.422], [7.146, 3.866, 6.006], [3.294, 4.32, 10.464], [3.008, 8.624, 10.143], [8.432, 9.956, 9.809], [2.696, 9.35, 11.56], [5.812, 2.971, 5.776], [4.155, 0.145, 20.972], [0.728, 6.706, 24.609], [7.732, 6.706, 24.602], [4.231, 0.087, 23.132], [5.98, 2.752, 24.232], [7.731, 0.089, 23.133], [5.981, 4.222, 22.839], [9.483, 6.751, 22.646], [9.48, 2.751, 24.239], [7.73, 8.154, 20.793], [2.372, 6.725, 20.52], [7.746, 0.719, 20.865], [4.17, 9.803, 18.974], [5.982, 6.75, 22.646], [9.481, 4.222, 22.848], [0.753, 9.507, 19.228], [5.329, 2.739, 10.415], [4.019, 2.765, 20.498], [6.121, 6.891, 20.439], [7.731, 5.337, 23.129], [7.727, 3.899, 24.659], [8.532, 6.398, 15.485], [0.731, 5.339, 23.135], [7.723, 4.552, 19.012], [5.702, 0.61, 18.862], [6.133, 8.113, 16.412], [0.507, 4.36, 19.071], [2.516, 1.569, 20.579], [2.842, 8.186, 19.218], [4.438, 6.796, 16.928], [2.477, 1.502, 22.649], [2.48, 9.475, 22.848], [9.654, 1.616, 20.526], [6.484, 3.306, 19.738], [4.113, 8.975, 16.97], [0.729, 0.089, 23.135], [5.982, 1.499, 22.649], [2.326, 7.091, 17.157], [2.477, 6.753, 22.651], [1.004, 2.817, 20.293], [4.231, 5.338, 23.13], [0.393, 3.446, 17.352], [4.232, 6.704, 24.605], [7.783, 5.582, 20.944], [9.48, 9.474, 22.843], [4.232, 3.897, 24.657], [6.591, 6.153, 18.567], [5.982, 9.471, 22.842], [5.736, 1.75, 20.521], [9.543, 5.836, 18.821], [2.057, 5.745, 18.669], [0.73, 1.457, 24.61], [1.063, 8.635, 17.399], [9.422, 7.063, 20.541], [2.48, 2.751, 24.235], [9.765, 0.425, 18.981], [7.729, 9.148, 24.66], [0.728, 9.149, 24.66], [0.752, 0.307, 21.054], [0.761, 6.341, 16.244], [9.271, 2.778, 16.461], [2.479, 8.002, 24.236], [4.231, 9.146, 24.659], [0.731, 3.899, 24.662], [0.706, 5.516, 20.968], [7.731, 1.456, 24.608], [4.253, 6.05, 20.919], [4.23, 1.455, 24.604], [2.481, 4.224, 22.846], [9.48, 1.502, 22.652], [5.981, 8.0, 24.232], [9.48, 8.0, 24.232], [6.575, 5.803, 16.103], [8.462, 9.543, 16.786], [5.612, 8.535, 19.444], [4.478, 2.737, 16.175], [9.226, 3.294, 19.554], [9.496, 3.542, 14.778], [9.586, 7.54, 16.981], [2.388, 0.368, 18.93], [9.435, 8.424, 18.989], [7.609, 9.771, 19.115], [0.747, 8.079, 20.7], [10.314, 5.452, 14.444], [4.948, 7.987, 16.761], [3.882, 6.015, 14.067], [5.103, 6.001, 14.343], [9.652, 0.725, 15.858], [7.792, 4.078, 17.058], [4.104, 9.342, 12.421], [8.669, 0.279, 16.538], [3.84, 1.783, 16.245], [2.901, 6.126, 14.845], [5.11, 3.711, 16.096]]}, "structure_after_r2SCAN": {"cell_angstrom": [10.5, 10.5, 30.0], "elements": "Si Si Si Si O Si O O O O O O O O Si O Si O O O O Si Si O Si O Si Si O Si O Si O O Si O O Si Si O Si O O O Si O Si O O O O O O O O Si O O O Si O O O O O O Si O O O Si O O O O Hf Hf Hf O O Hf O Hf O Hf O O Hf O O Hf Hf O O Hf Hf O O Hf Hf O O O O Hf O O Hf O Hf O O Hf O O O O O O O Hf O O O O Hf Hf O O O O O Hf Hf O O O O O O O O Hf Hf Dy O O C O O Dy O O Dy O Dy C C O O O O C O O O", "tags": "1011010101001010100110011001000000101001000111001101111100101101010111101222222221111221111221211111112211122121212122121112112122111222121222221111111111111111111111", "positions_angstrom": [[5.34, 10.195, 11.804], [0.029, 0.477, 6.329], [5.503, 2.662, 12.008], [1.455, 0.986, 10.01], [0.359, 4.674, 5.69], [8.344, 2.756, 11.509], [9.82, 3.483, 7.712], [8.519, 1.169, 11.762], [0.684, 6.24, 7.899], [6.837, 9.597, 11.955], [0.181, 1.954, 5.677], [3.672, 9.9, 7.981], [10.39, 7.439, 10.223], [10.15, 7.222, 5.701], [4.627, 3.94, 9.579], [7.643, 7.976, 5.778], [10.344, 6.109, 9.289], [6.54, 6.491, 7.577], [8.519, 3.264, 5.409], [5.039, 10.324, 10.205], [1.427, 8.554, 12.203], [5.299, 6.483, 8.588], [2.772, 0.63, 7.38], [4.318, 3.521, 12.715], [8.304, 10.08, 11.432], [7.267, 3.893, 7.631], [9.726, 9.904, 8.85], [3.172, 4.455, 12.042], [4.418, 3.445, 8.08], [9.18, 8.419, 6.205], [9.658, 9.838, 5.529], [4.358, 3.107, 6.51], [4.987, 6.878, 5.498], [2.139, 1.494, 8.608], [0.513, 3.72, 11.233], [1.559, 10.446, 6.537], [7.603, 0.687, 16.893], [0.732, 6.16, 6.269], [6.57, 6.749, 5.988], [5.277, 7.983, 9.16], [3.713, 6.039, 6.161], [9.44, 8.628, 7.824], [3.912, 6.239, 7.765], [6.994, 3.246, 12.276], [4.259, 9.212, 9.316], [3.351, 5.955, 12.662], [8.556, 4.02, 8.586], [9.779, 0.637, 7.773], [5.364, 1.15, 12.51], [10.158, 6.618, 12.729], [2.232, 6.563, 5.768], [0.665, 2.271, 10.553], [5.517, 5.301, 9.656], [9.411, 9.114, 12.072], [8.311, 3.127, 9.919], [10.465, 7.88, 11.836], [7.074, 5.351, 5.338], [8.817, 5.601, 8.909], [9.603, 3.66, 12.062], [9.993, 3.36, 6.1], [0.508, 4.887, 10.145], [2.393, 0.435, 11.216], [3.708, 4.437, 5.813], [0.56, 10.151, 9.714], [3.584, 1.677, 6.421], [1.652, 3.973, 12.376], [7.146, 3.866, 6.006], [3.287, 4.348, 10.428], [3.0, 8.626, 10.148], [8.436, 9.966, 9.813], [2.664, 9.337, 11.569], [5.812, 2.971, 5.776], [3.895, -0.179, 20.752], [0.472, 6.386, 24.38], [7.475, 6.386, 24.373], [3.975, -0.233, 22.902], [5.724, 2.432, 24.003], [7.474, -0.231, 22.904], [5.724, 3.902, 22.61], [9.226, 6.431, 22.417], [9.223, 2.431, 24.01], [7.473, 7.821, 20.542], [2.109, 6.389, 20.276], [7.505, 0.33, 20.628], [3.901, 9.487, 18.768], [5.726, 6.43, 22.417], [9.225, 3.902, 22.619], [0.534, 9.134, 19.046], [5.311, 2.739, 10.4], [3.776, 2.398, 20.092], [5.857, 6.564, 20.226], [7.475, 5.017, 22.9], [7.47, 3.579, 24.43], [8.15, 6.021, 15.36], [0.475, 5.019, 22.906], [7.49, 4.175, 18.883], [5.464, 0.271, 18.63], [5.844, 7.71, 16.408], [0.275, 4.031, 18.791], [2.256, 1.252, 20.335], [2.54, 7.989, 19.182], [4.168, 6.352, 16.944], [2.221, 1.183, 22.42], [2.223, 9.155, 22.619], [9.399, 1.255, 20.273], [6.355, 2.994, 19.844], [3.767, 8.514, 16.812], [0.472, -0.231, 22.906], [5.726, 1.179, 22.42], [2.036, 6.763, 16.76], [2.22, 6.433, 22.422], [0.754, 2.49, 20.026], [3.974, 5.018, 22.901], [0.1, 3.167, 17.046], [3.976, 6.384, 24.376], [7.553, 5.266, 20.743], [9.223, 9.154, 22.614], [3.975, 3.577, 24.428], [6.352, 5.771, 18.387], [5.725, 9.151, 22.613], [5.484, 1.378, 20.303], [9.273, 5.474, 18.583], [1.76, 5.484, 18.384], [0.474, 1.137, 24.381], [0.807, 8.23, 17.185], [9.168, 6.719, 20.322], [2.224, 2.431, 24.006], [9.533, 0.067, 18.745], [7.473, 8.828, 24.43], [0.471, 8.829, 24.431], [0.499, -0.033, 20.82], [0.479, 5.928, 15.875], [8.934, 2.393, 16.307], [2.223, 7.682, 24.007], [3.975, 8.826, 24.43], [0.474, 3.579, 24.433], [0.444, 5.168, 20.721], [7.474, 1.136, 24.38], [3.989, 5.716, 20.691], [3.973, 1.135, 24.375], [2.224, 3.904, 22.617], [9.224, 1.182, 22.423], [5.725, 7.68, 24.003], [9.223, 7.68, 24.003], [6.233, 5.402, 16.102], [8.269, 9.111, 16.521], [5.331, 8.193, 19.235], [4.135, 2.353, 16.097], [9.008, 2.89, 19.209], [8.985, 3.139, 14.607], [9.341, 7.138, 16.801], [2.124, 0.058, 18.689], [9.209, 8.071, 18.776], [7.361, 9.415, 18.856], [0.461, 7.726, 20.532], [9.738, 5.117, 14.213], [4.652, 7.546, 16.718], [3.702, 6.18, 13.972], [4.861, 5.875, 14.301], [9.373, 0.369, 15.631], [7.402, 3.628, 16.942], [4.078, 9.351, 12.425], [8.425, -0.138, 16.315], [3.635, 1.317, 16.181], [2.789, 6.674, 14.683], [4.614, 3.416, 15.999]]}, "notes_on_the_results": {"known_limit": "Where our DFT code holds a lanthanide's 4f shell in the core, it uses pslibrary's PAW files with an added f projector. That projector was set by agreement with VASP, so a repeat in VASP isn't wholly independent. "}, "run_times": ["melt and quench of 2 cells with the learned potential PET-MAD, 64 runs (166 atoms): 3,417 to 6,874 s each on 4 vCPUs (AMD EPYC, Intel Xeon).", "r²SCAN relaxation in our DFT code, 124 runs (166 atoms): 164 to 922 s each on 16 vCPUs (AMD EPYC, Intel Xeon).", "HSE06 single point in our DFT code, 4 runs (166 atoms): 474 to 797 s each on 16 vCPUs (AMD EPYC, Intel Xeon)."]}